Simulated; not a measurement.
{"formula": "CuMnIn4S8", "space_group": "R3m", "property": "lattice thermal conductivity", "of": {"temperature_K": 300}, "method": {"name": "the phonons' Boltzmann equation with three-phonon, four-phonon and isotope scattering but none by electrons or spins, and wave-like tunnelling between branches, on forces from r²SCAN", "program": "The DFT code, phono3py 4.13 and FourPhonon 1.3, with our own scripts for the force constants", "known_error": "In our test on six metals, against the lattice's part in published calculations that have the electrons' scattering, three came within 15% and three were about 2 to 4 times too high, and four carbides and nitrides that we checked for their high values were 4 to 9 times too high."}, "notes": ["The crystal is taken as perfectly ordered, and any mixing of its elements on one kind of site, as in a solid solution, would usually lower the conductivity, and greatly if their masses differ widely.", "The conductivity is a mean over directions, for the perfect lattice as it is at 0 K, whether or not that survives to this temperature.", "The force constants were fitted to the forces in 100 randomly displaced supercells, without the long-range forces of Born charges, which need a gap.", "The forces are those of the ferromagnetic state that was calculated, at 0 K. Heat that the spins carry is left out, and so is their scattering of phonons. That scattering would lower the lattice's part, above all where the spins are disordered.", "In r²SCAN the crystal has no gap, or one of under 0.1 eV. Heat that electrons carry, which is most of a good metal's, is left out, and so is their scattering of phonons. In our test, InAs, InSb and black phosphorus, whose calculated gaps are under 0.1 eV, came within 13% of their measured conductivities. Cu, TiC and θ-TaN came within 15% of the lattice's part in published calculations that have that scattering, but W was 4 times as high. Al was about 2 to 3.5 times as high as published even without it. TiN, HfN, TaC and NbC, which were checked for their high values, were 4 to 9 times as high as published lattice parts.", "The strongest bonds set the cubic forces' share, which says little of a loosely held atom.", "The carriers' medians are weighted by the heat that each mode carries, and that of the free path needn't be the product of the other two. These medians follow whichever modes still carry the heat, so more scattering can raise them.", "Branches are counted from the lowest at each wavevector.", "The phonons' mesh has 729 wavevectors, and a listed mode's share of the heat is that of all its equivalent wavevectors together. The modes nearest Γ also stand for the longer waves that the mesh misses, so their shares, and those of the lowest frequencies, depend on the mesh.", "Tunnelling between branches is in the conductivity, and is left out of the shares of the heat and of the medians.", "An element's sites are numbered in the order in which the structure lists them.", "The heat capacity and the diffusivity too are the vibrations' alone.", "The supercells' electrons are smeared by 0.2 eV, which weakens any anomaly that comes from the Fermi surface.", "Wavevectors q are in the reciprocal axes of the conventional cell.", "The remaining notes are on the crystal's structure and ground state.", "Without a U, r²SCAN can turn an insulating sulfide or selenide with moments into a metal, as r²SCAN did GaV₄S₈ in our tests, though most such metals had no gap in HSE06 either.", "r²SCAN can give a metal moments that are too large, or that the real one lacks, and can choose the wrong order."], "caution": "The crystal's structure or ground state is in some doubt; see the notes after the results.", "values": {"conductivity_W_per_m_K": 3.4, "conductivity_by_axis_W_per_m_K": {"a": 3.5, "b": 3.5, "c": 3.2}, "isotopically_pure_conductivity_W_per_m_K": 3.4, "conductivity_in_100_nm_grains_W_per_m_K": 2.0, "conductivity_by_axis_within_one_100_nm_grain_W_per_m_K": {"a": 2.1, "b": 2.1, "c": 2.0}, "frequency_below_which_heat_is_carried_in_100_nm_grains_cm-1": {"50%": 47, "90%": 121}, "percent_of_heat_by_the_lowest_three_branches_in_100_nm_grains": 67, "lattice_thermal_diffusivity_mm2_per_s": 1.9, "isochoric_heat_capacity_MJ_per_m3_K": 1.79, "heat_carriers": {"median_free_path_nm": 69, "median_speed_km_per_s": 2.5, "median_lifetime_ps": 23, "percent_of_heat_capacity_that_carries_half_the_heat": 0.45}, "frequency_below_which_heat_is_carried_cm-1": {"50%": 37, "90%": 93}, "percent_of_heat_by_frequency_cm-1": {"0 to 20": 15, "20 to 40": 40, "40 to 60": 25, "60 to 80": 7, "80 to 100": 3, "100 to 120": 3, "120 to 140": 1, "over 140": 5}, "percent_of_heat_by_branch": {"1": 25, "2": 35, "3": 19, "4": 4, "5": 1, "6": 4, "7 to 42": 12}, "modes_that_carry_the_most_heat": [{"branch": 3, "at": "q = (1/9, 0, 0)", "equivalent_wavevectors": 6, "frequency_cm-1": 30, "speed_km_per_s": 5.2, "lifetime_ps": 48, "percent_of_heat": 7.9}, {"branch": 2, "at": "q = (1/9, 0, 0)", "equivalent_wavevectors": 6, "frequency_cm-1": 15, "speed_km_per_s": 2.7, "lifetime_ps": 150, "percent_of_heat": 6.8}, {"branch": 1, "at": "q = (1/9, 0, 0)", "equivalent_wavevectors": 6, "frequency_cm-1": 12, "speed_km_per_s": 2.3, "lifetime_ps": 120, "percent_of_heat": 4.0}, {"branch": 2, "at": "q = (1/9, 0, 1/3)", "equivalent_wavevectors": 6, "frequency_cm-1": 24, "speed_km_per_s": 2.9, "lifetime_ps": 64, "percent_of_heat": 3.1}, {"branch": 3, "at": "q = (1/9, 0, 1/3)", "equivalent_wavevectors": 6, "frequency_cm-1": 42, "speed_km_per_s": 4.7, "lifetime_ps": 23, "percent_of_heat": 3.0}, {"branch": 2, "at": "q = (0, 1/9, 1/3)", "equivalent_wavevectors": 6, "frequency_cm-1": 23, "speed_km_per_s": 2.6, "lifetime_ps": 73, "percent_of_heat": 3.0}, {"branch": 1, "at": "q = (0, 1/9, 1/3)", "equivalent_wavevectors": 6, "frequency_cm-1": 23, "speed_km_per_s": 3.0, "lifetime_ps": 58, "percent_of_heat": 2.9}, {"branch": 3, "at": "q = (0, 0, 1/3)", "equivalent_wavevectors": 2, "frequency_cm-1": 31, "speed_km_per_s": 5.0, "lifetime_ps": 34, "percent_of_heat": 2.2}], "heat_capacity_weighted_anharmonic_linewidth_percent_of_frequency": 3.0, "cubic_forces_at_classical_thermal_displacements_percent_of_harmonic": 20, "four_phonon_percent_of_heat_carrying_phonons_scattering": 7, "tunnelling_percent_of_conductivity": 7}, "structure": {"cell": {"a": 7.524, "c": 18.283}, "sites": [["Cu", "3a", 0, 0, 0], ["Mn", "3a", 0, 0, 0.371], ["In", "3a", 0, 0, 0.755], ["In", "9b", 0.1599, 0.8401, 0.2124], ["S", "3a", 0, 0, 0.1291], ["S", "3a", 0, 0, 0.619], ["S", "9b", 0.1511, 0.8489, 0.4597], ["S", "9b", 0.1724, 0.8276, 0.9636]], "relaxed_in": "r²SCAN", "starting_structure": "a calculated one from the Alexandria database"}, "ground_state": {"method": "r²SCAN", "program": "dft", "energy_above_hull_meV_per_atom": 24, "magnetic_order": "ferromagnetic"}, "notes_on_the_results": {"notes": ["The conductivity would be 7% higher without four-phonon scattering, and unchanged in the relaxation-time approximation.", "Our own correction for the longest sound waves, which phono3py's mesh samples poorly, gives 15% of the conductivity.", "The grains' walls are taken to scatter every phonon. The conductivity in grains includes 0.25 W/(m K) of tunnelling, which was calculated again with the walls' scattering added to the modes' widths. The values by axis within one grain include tunnelling.", "Tunnelling isn't calculated again for the mean values without four-phonon scattering and with one isotope of each element, but is held at 0.25 W/(m K).", "By the fitted force constants, the lowest optical mode at Γ is 53 cm⁻¹, moving the atoms mostly perpendicular to c, with 88% of its kinetic energy on In (88% on In2) and 12% on S; and the lowest mode of the waves that double the cell, at q = (0, 0, 3/2), is 41 cm⁻¹, moving the atoms mostly perpendicular to c, with 71% of its kinetic energy on In (61% on In2 and 10% on In1) and 23% on S. A mode can be low because its atoms are heavy, so these shares needn't show which atom is held most loosely.", "A separate calculation of its harmonic spectrum, by frozen waves, found no imaginary mode at its own wavevectors.", "The remaining notes are on the crystal's structure and ground state.", "The Mn ions lie on a symmetry axis and, by a rough count from the net moment, may have their d level partly filled. Uniform strains that split it led to no clearly lower state, but no run started from a Jahn–Teller distortion that alternates from ion to ion. So r²SCAN could have missed a gap that needs such a distortion, or an order of the orbitals or charges.", "The ground state's Fermi level lies about 0.2 eV below a gap of about 0.4 eV, with 1 hole between them for every 14 atoms."]}, "run_times": {"this_property": ["Drawing of randomly displaced supercells: 2 s on 4 vCPUs (AMD EPYC).", "r²SCAN single point, 104 runs (spin-polarised): from 37 s (42 atoms, 24 k-points) to 3.2 min (70 atoms, 40 k-points) on 16 vCPUs, summing to 2.1 h.", "phono3py and FourPhonon, phonon Boltzmann transport with three-phonon scattering and randomly sampled four-phonon processes, after a fit of force constants to given forces (14 atoms, 729 three-phonon q-points): 5.4 min on 16 vCPUs (Intel Xeon).", "Together these used 36 vCPU-hours."]}}